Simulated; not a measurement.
{"material": "amorphous SiO₂/largely crystalline HfO₂ with an oxide layer of 75% Ge and 25% Gd", "family": "dipole layers between amorphous silica and largely crystalline hafnia", "design": {"dopant": "Gd", "codopant": "Ge", "share": 75}, "added_cations_1e14_per_cm2": {"Gd": 1.81, "Ge": 5.44}, "method": "Learned potentials made this structure. NEP89 quenched the two films, and PET-MAD relaxed them, and then, with every mass set to 25 u, melted the middle of the stack at 5000 K, held it at 3200 K for 4.5 ps, cooled it to 1400 K in 9 ps and then to 100 K, and relaxed it. r²SCAN in VASP at 420 eV (PAW, Γ point, dipole correction) then relaxed it for up to 12 steps, towards 0.12 eV/Å. Atoms tagged 0 stayed where the potentials put them, and those tagged 2 moved as one body. A threshold shift is the vacuum step of a blank, which is the same stack with a layer of HfO₂, less this stack's. The learned potential is poor for open 4f shells, so it melted Y in place of Gd, and only the DFT relaxation tells the two apart. There Gd is trivalent, with its 4f electrons held in the core, so their levels are left out of the gap. Our DFT code has no PAW file of Eu, Gd or Yb with 4f in the core, so VASP calculated these cells. The undoped ones are our DFT code's.", "check_against_measurements": "This method missed its check: for six elements, differences between mean shifts were 0.32 V off, where 0.25 was allowed and predicting no change gives 0.44. That supports a large change's direction, and not its size. The other quantities are unchecked. Measured with Gd alone, in other stacks: about −0.35 V from a cap of unknown dose, though +0.11 V without the gate's silicon overlayer (Caraveo-Frescas et al., Applied Physics Letters, 2012). No measured shift was compared for Ge.", "limits": "There is no silicon channel, gate metal or fixed charge, and the layer was put at the interface by hand. The potentials have no explicit long-range electrostatics. PET-MAD's energies favour large dipoles more than r²SCAN's do, so it probably exaggerates differences between layers. The slab's free faces can set its gap. The melt's height is fixed by an assumed volume for each oxide, which the added thickness mostly repeats.", "note": "This is one small glass. Its step scatters from glass to glass by 0.6 to 1.2 V, depending on the layer, so only the mean of many is a prediction. A state's shares are of its weight inside VASP's PAW spheres, and another division would give other shares.", "zero_of_the_shifts": "The blank only adds HfO₂ to HfO₂, which should shift nothing, yet its vacuum step lies 0.26 ± 0.05 V from that of the stack with no layer, for an unknown cause. So the zero of these shifts is unsure by about that much, and those from the blank were mostly more negative than the measured ones. This layer's mean shift is negative from the blank and positive from the stack with no layer, so the calculation doesn't show which way it moves a threshold.", "threshold_shift_of_all_cells_V": {"mean": -0.176, "standard_error": 0.08, "cells": 125, "mean_from_the_stack_with_no_layer": 0.092}, "r2SCAN": {"vacuum_step_hafnia_less_silica_eV": -1.573, "slab_gap_eV": 4.089, "highest_filled_state_shares": {"Si": 0.0, "O": 0.91, "Hf": 0.03, "Ge": 0.02, "Gd": 0.04}, "lowest_empty_state_shares": {"Si": 0.0, "O": 0.16, "Hf": 0.81, "Ge": 0.0, "Gd": 0.03}, "threshold_shift_V": -0.043, "largest_force_left_eV_per_angstrom": 0.104, "dopants": {"Gd": {"effective_coordination_number": 4.55, "oxygen_bond_angstrom": 2.27, "share_of_its_oxygens_on_Si": 0.0, "share_of_its_oxygens_on_Hf": 0.89}, "Ge": {"effective_coordination_number": 3.85, "oxygen_bond_angstrom": 1.748, "share_of_its_oxygens_on_Si": 0.52, "share_of_its_oxygens_on_Hf": 0.33}}, "Si_O_Si_bridges": 41, "oxygens_on_one_Si": 14, "O_O_bonds": 0}, "structure_from_the_learned_potentials": {"cell_angstrom": [10.5, 10.5, 29.0], "elements": "Si O Si O O O O O O Si O O O O Si Si O Si O Si O O O O Si O Si Si O O Si O O Si Si Si O O O Si O Si O O O Si Si Si Si O O O O O O O O O O O Si Si O O Si O O Si O O O O Hf O O O O O O O O O O O Hf Hf Hf O Hf O O O O O Hf Hf O O Hf O Hf O O O Hf O O O O Hf Hf O O Hf O O O O Hf Hf O O Hf Hf O O Hf O O Hf O O O Hf Hf O O O Hf O Hf O Hf O O O O Ge O O Ge Ge Gd O O O O O O O Ge Ge O O Ge Gd O", "tags": "11101010110010101110000110000110000010011010110111100110111000100001110011112122211211121222111221212222121122212221211121121112211112211221222211111111111111111111111", "positions_angstrom": [[5.63, 8.378, 11.774], [9.996, 1.246, 9.991], [1.424, 8.652, 10.586], [9.895, 1.526, 6.088], [3.826, 0.658, 11.662], [2.95, 8.216, 5.366], [6.765, 7.241, 11.87], [3.954, 6.67, 8.791], [5.229, 5.111, 11.615], [8.884, 2.261, 10.69], [7.539, 0.433, 5.32], [5.524, 9.154, 5.291], [1.839, 7.39, 11.503], [8.316, 4.594, 7.732], [7.73, 10.294, 11.443], [4.426, 3.384, 8.614], [10.257, 0.964, 13.302], [7.275, 4.333, 8.911], [1.929, 2.163, 10.45], [0.412, 2.685, 6.631], [1.203, 8.597, 7.278], [1.874, 0.763, 8.256], [1.94, 2.366, 6.215], [7.213, 5.587, 9.925], [7.284, 6.801, 16.238], [10.326, 4.081, 6.066], [7.068, 9.426, 5.761], [8.041, 10.284, 8.361], [0.317, 2.795, 8.26], [5.09, 8.455, 10.248], [10.385, 9.979, 12.724], [9.375, 7.399, 7.312], [2.1, 6.208, 6.86], [9.219, 7.242, 5.694], [4.06, 9.236, 6.021], [2.875, 1.327, 7.066], [9.82, 3.246, 11.525], [3.12, 4.274, 8.286], [8.546, 5.795, 5.369], [6.748, 5.692, 11.465], [6.362, 9.771, 12.096], [1.636, 7.568, 6.088], [0.016, 5.348, 17.885], [5.764, 4.244, 8.261], [7.836, 3.071, 9.755], [3.391, 2.128, 11.104], [8.265, 1.59, 6.197], [4.028, 8.286, 9.048], [1.342, 5.906, 11.104], [4.459, 2.844, 10.141], [7.582, 10.041, 9.849], [0.289, 7.352, 5.161], [3.415, 0.221, 6.022], [7.714, 4.884, 12.446], [2.677, 8.968, 9.622], [9.588, 9.929, 8.025], [1.947, 3.746, 16.997], [1.052, 6.161, 15.423], [7.915, 1.382, 11.647], [7.849, 1.303, 7.776], [10.303, 8.498, 8.075], [2.657, 5.803, 8.335], [1.457, 5.822, 9.465], [7.112, 9.356, 7.393], [8.732, 4.411, 6.188], [4.313, 8.902, 7.572], [8.168, 8.371, 5.16], [0.91, 1.677, 9.268], [1.062, 9.86, 11.59], [0.142, 8.252, 9.644], [4.19, 2.051, 7.712], [7.878, 3.098, 5.695], [9.712, 4.977, 19.624], [7.824, 0.635, 20.244], [3.401, 7.934, 15.533], [6.016, 6.887, 15.216], [0.895, 4.309, 23.839], [2.437, 0.964, 17.855], [4.397, 4.31, 23.839], [0.896, 9.559, 23.84], [9.648, 1.9, 21.83], [4.421, 0.773, 20.119], [1.949, 8.659, 18.533], [7.896, 9.558, 23.839], [9.63, 1.683, 15.069], [7.535, 3.482, 17.279], [6.203, 6.54, 19.384], [4.398, 9.558, 23.839], [2.036, 4.561, 18.776], [6.147, 9.876, 22.02], [6.145, 1.902, 21.83], [9.648, 9.875, 22.019], [7.993, 5.947, 20.175], [6.908, 7.421, 17.717], [9.481, 1.649, 19.699], [2.646, 8.408, 23.41], [4.393, 7.118, 23.777], [4.894, 8.329, 19.402], [9.648, 3.158, 23.412], [2.852, 6.312, 18.085], [4.397, 5.743, 22.309], [7.899, 4.309, 23.84], [7.899, 7.117, 23.78], [4.398, 1.868, 23.786], [1.891, 7.389, 16.621], [2.646, 4.627, 22.021], [5.682, 0.9, 13.987], [0.643, 0.751, 16.124], [9.648, 4.622, 22.017], [6.147, 3.158, 23.413], [9.648, 8.407, 23.411], [9.46, 0.356, 18.242], [0.897, 7.116, 23.784], [4.398, 0.496, 22.314], [2.641, 7.154, 21.826], [4.365, 5.879, 20.216], [0.898, 1.868, 23.785], [4.394, 2.308, 15.946], [2.405, 1.93, 15.964], [3.133, 7.534, 19.731], [2.649, 1.906, 21.831], [5.801, 10.351, 16.718], [0.75, 10.234, 17.858], [2.647, 3.16, 23.414], [0.871, 0.562, 20.085], [3.885, 5.506, 14.106], [0.224, 4.442, 15.923], [6.148, 4.626, 22.021], [6.148, 7.151, 21.828], [2.643, 1.582, 19.729], [1.036, 5.794, 20.211], [8.472, 3.379, 19.261], [9.461, 3.007, 16.762], [7.898, 0.493, 22.312], [0.896, 5.745, 22.31], [8.993, 9.501, 12.015], [0.627, 3.215, 19.598], [7.897, 1.867, 23.782], [0.898, 0.495, 22.313], [1.029, 2.897, 14.879], [7.899, 5.742, 22.31], [9.65, 7.151, 21.828], [6.147, 8.408, 23.41], [2.648, 9.879, 22.022], [8.496, 7.561, 15.476], [9.475, 4.064, 14.266], [8.71, 10.412, 15.365], [4.498, 7.154, 14.453], [2.802, 0.637, 14.403], [0.109, 8.86, 13.902], [3.866, 4.691, 12.591], [9.549, 8.911, 15.298], [5.653, 3.118, 19.885], [3.701, 2.874, 12.615], [6.182, 4.749, 18.528], [4.534, 8.085, 12.95], [7.785, 5.271, 16.419], [7.304, 2.252, 15.66], [10.408, 5.76, 11.842], [3.493, 3.337, 19.407], [9.411, 4.536, 12.612], [4.096, 0.968, 13.378], [6.356, 2.036, 18.244], [0.237, 8.648, 16.629], [5.818, 1.279, 15.751], [6.133, 10.346, 18.798], [2.408, 4.836, 11.682]]}, "structure_after_r2SCAN": {"cell_angstrom": [10.5, 10.5, 29.0], "elements": "Si O Si O O O O O O Si O O O O Si Si O Si O Si O O O O Si O Si Si O O Si O O Si Si Si O O O Si O Si O O O Si Si Si Si O O O O O O O O O O O Si Si O O Si O O Si O O O O Hf O O O O O O O O O O O Hf Hf Hf O Hf O O O O O Hf Hf O O Hf O Hf O O O Hf O O O O Hf Hf O O Hf O O O O Hf Hf O O Hf Hf O O Hf O O Hf O O O Hf Hf O O O Hf O Hf O Hf O O O O Ge O O Ge Ge Gd O O O O O O O Ge Ge O O Ge Gd O", "tags": "11101010110010101110000110000110000010011010110111100110111000100001110011112122211211121222111221212222121122212221211121121112211112211221222211111111111111111111111", "positions_angstrom": [[5.673, 8.405, 11.759], [10.02, 1.273, 10.007], [1.45, 8.699, 10.569], [9.895, 1.526, 6.088], [3.928, 0.714, 11.671], [2.95, 8.216, 5.366], [6.824, 7.282, 11.847], [3.954, 6.67, 8.791], [5.301, 5.143, 11.603], [8.902, 2.298, 10.681], [7.539, 0.433, 5.32], [5.524, 9.154, 5.291], [1.885, 7.456, 11.504], [8.316, 4.594, 7.732], [7.775, 10.331, 11.463], [4.426, 3.384, 8.614], [10.366, 1.079, 13.295], [7.276, 4.34, 8.911], [1.969, 2.181, 10.452], [0.412, 2.685, 6.631], [1.203, 8.597, 7.278], [1.874, 0.763, 8.256], [1.94, 2.366, 6.215], [7.262, 5.596, 9.926], [7.493, 6.966, 16.166], [10.326, 4.081, 6.066], [7.068, 9.426, 5.761], [8.041, 10.284, 8.361], [0.317, 2.795, 8.26], [5.116, 8.471, 10.24], [10.476, 10.088, 12.714], [9.375, 7.399, 7.312], [2.1, 6.208, 6.86], [9.219, 7.242, 5.694], [4.06, 9.236, 6.021], [2.875, 1.327, 7.066], [9.834, 3.312, 11.489], [3.12, 4.274, 8.286], [8.546, 5.795, 5.369], [6.82, 5.724, 11.471], [6.399, 9.8, 12.102], [1.636, 7.568, 6.088], [0.448, 5.635, 17.803], [5.764, 4.244, 8.261], [7.829, 3.073, 9.748], [3.428, 2.165, 11.119], [8.265, 1.59, 6.197], [4.045, 8.286, 9.046], [1.401, 5.965, 11.123], [4.481, 2.886, 10.147], [7.639, 10.043, 9.87], [0.289, 7.352, 5.161], [3.415, 0.221, 6.022], [7.783, 4.945, 12.49], [2.702, 8.992, 9.603], [9.588, 9.929, 8.025], [2.26, 3.899, 16.922], [1.279, 6.299, 15.316], [7.94, 1.421, 11.646], [7.849, 1.303, 7.776], [10.303, 8.498, 8.075], [2.657, 5.803, 8.335], [1.489, 5.842, 9.488], [7.112, 9.356, 7.393], [8.732, 4.411, 6.188], [4.313, 8.902, 7.572], [8.168, 8.371, 5.16], [0.932, 1.692, 9.277], [1.097, 9.94, 11.532], [0.168, 8.268, 9.642], [4.19, 2.051, 7.712], [7.878, 3.098, 5.695], [10.129, 5.238, 19.552], [8.255, 0.91, 20.214], [3.513, 7.999, 15.574], [6.158, 7.076, 15.237], [1.334, 4.554, 23.781], [2.786, 1.105, 17.822], [4.836, 4.554, 23.781], [1.335, 9.803, 23.781], [10.087, 2.145, 21.772], [4.836, 0.98, 20.078], [2.24, 8.783, 18.539], [8.336, 9.802, 23.78], [9.909, 1.81, 15.088], [7.886, 3.688, 17.237], [6.603, 6.764, 19.359], [4.837, 9.802, 23.781], [2.416, 4.714, 18.691], [6.586, 10.12, 21.961], [6.584, 2.147, 21.772], [10.087, 10.119, 21.96], [8.423, 6.204, 20.121], [7.245, 7.607, 17.668], [9.9, 1.917, 19.657], [3.085, 8.652, 23.352], [4.832, 7.362, 23.719], [5.247, 8.501, 19.357], [10.087, 3.403, 23.354], [3.217, 6.457, 18.04], [4.836, 5.987, 22.251], [8.338, 4.553, 23.782], [8.338, 7.361, 23.722], [4.837, 2.113, 23.728], [2.019, 7.428, 16.668], [3.086, 4.872, 21.963], [5.956, 1.143, 13.913], [0.962, 0.878, 16.109], [10.087, 4.867, 21.959], [6.586, 3.402, 23.355], [10.087, 8.652, 23.352], [9.864, 0.598, 18.238], [1.336, 7.361, 23.725], [4.837, 0.74, 22.256], [3.08, 7.398, 21.768], [4.79, 6.065, 20.173], [1.337, 2.112, 23.727], [4.68, 2.51, 15.904], [2.705, 2.057, 15.932], [3.496, 7.681, 19.66], [3.088, 2.15, 21.773], [6.068, 10.591, 16.679], [1.1, 10.381, 17.837], [3.086, 3.404, 23.356], [1.277, 0.812, 20.068], [4.079, 5.55, 14.142], [0.557, 4.558, 15.832], [6.587, 4.87, 21.963], [6.587, 7.396, 21.769], [3.061, 1.744, 19.672], [1.474, 6.004, 20.151], [8.893, 3.648, 19.2], [9.801, 3.205, 16.741], [8.337, 0.737, 22.254], [1.336, 5.989, 22.252], [9.05, 9.589, 12.086], [0.994, 3.463, 19.535], [8.336, 2.111, 23.723], [1.338, 0.74, 22.255], [1.321, 2.991, 14.823], [8.338, 5.987, 22.252], [10.089, 7.395, 21.77], [6.586, 8.652, 23.351], [3.087, 10.124, 21.964], [8.686, 7.72, 15.373], [9.724, 4.14, 14.248], [8.978, 10.565, 15.474], [4.612, 7.233, 14.482], [3.118, 0.714, 14.454], [0.297, 9.003, 13.897], [3.955, 4.754, 12.611], [9.78, 9.047, 15.32], [6.028, 3.361, 19.862], [3.775, 2.931, 12.625], [6.612, 4.983, 18.514], [4.59, 8.099, 12.94], [7.997, 5.432, 16.305], [7.635, 2.433, 15.628], [10.454, 5.828, 11.824], [3.859, 3.499, 19.303], [9.488, 4.595, 12.605], [4.341, 1.089, 13.351], [6.75, 2.261, 18.203], [0.461, 8.781, 16.661], [6.116, 1.501, 15.683], [6.56, 10.533, 18.742], [2.468, 4.913, 11.744]]}, "run_times": ["melt and quench of 2 cells with the learned potential PET-MAD, 64 runs (167 atoms): 2,115 to 6,260 s each on 4 vCPUs (AMD EPYC, Intel Xeon).", "r²SCAN relaxation in VASP, 127 runs (167 atoms): 898 to 16,058 s each on 16 vCPUs (AMD EPYC, Intel Xeon).", "HSE06 single point in VASP, 4 runs (167 atoms): 1,691 to 2,529 s each on 16 vCPUs (AMD EPYC).", "r²SCAN relaxation in VASP, with no result as it passed its time limit: 24,004 s on 16 vCPUs (AMD EPYC)."]}